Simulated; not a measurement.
{"formula": "C8H8Ag2N4O5S", "space_group": "P-1", "property": "electric field gradients and quadrupole couplings", "method": {"name": "r²SCAN+rVV10", "program": "dft", "known_error": "In our tests on 74 crystals, 83 quadrupole couplings of various elements lay typically 10% from the measured ones, and within 25% four times in five, though small ones can be far off."}, "notes": ["The gradients are for atoms at rest. Vzz is the tensor's principal value of largest size. A coupling is the size of eQVzz/h, for the isotope's tabulated quadrupole moment Q (Stone, IAEA, INDC(NDS)-0833, 2021). A site's number counts its element's sites in the structure's order.", "Our tests had no ²H, and no ¹⁴N in a molecule. Where water or a CH₃, NH₃ or NH₄ group turns, a measured coupling is an average, and can be far smaller.", "The remaining notes are on the crystal's structure and ground state.", "r²SCAN+rVV10 puts Cu's and Ag's filled d levels too high, so such a compound's gap is typically 0.6 to 1.1 eV too narrow, and can close."], "caution": "Some of these results are doubtful; see the notes after them.", "structure": {"cell": {"a": 7.318, "b": 8.234, "c": 10.942, "alpha": 66.75, "beta": 89.49, "gamma": 68.16}, "sites": [["Ag", "2i", 0.1012, 0.1731, 0.4314], ["Ag", "2i", 0.2341, 0.3599, 0.6295], ["C", "2i", 0.0595, 0.7182, 0.8614], ["C", "2i", 0.1677, 0.6075, 0.9909], ["C", "2i", 0.2953, 0.4178, 0.0229], ["C", "2i", 0.3082, 0.3572, 0.9185], ["C", "2i", 0.412, 0.286, 0.1574], ["C", "2i", 0.4267, 0.7817, 0.6298], ["C", "2i", 0.456, 0.3528, 0.2464], ["C", "2i", 0.4843, 0.0848, 0.2035], ["O", "2i", 0.0743, 0.8309, 0.1901], ["O", "2i", 0.1091, 0.8652, 0.3981], ["O", "2i", 0.1424, 0.5567, 0.4022], ["O", "2i", 0.2677, 0.98, 0.9946], ["O", "2i", 0.3986, 0.6807, 0.3276], ["N", "2i", 0.0693, 0.648, 0.7695], ["N", "2i", 0.1969, 0.4676, 0.7976], ["N", "2i", 0.3505, 0.9705, 0.5964], ["N", "2i", 0.3979, 0.0373, 0.6791], ["H", "2i", 0.0402, 0.1316, 0.1712], ["H", "2i", 0.1454, 0.6695, 0.0637], ["H", "2i", 0.1618, 0.0524, 0.9165], ["H", "2i", 0.2041, 0.9214, 0.069], ["H", "2i", 0.3879, 0.739, 0.5551], ["H", "2i", 0.4131, 0.2155, 0.9327], ["H", "2i", 0.4075, 0.5043, 0.2236], ["H", "2i", 0.4461, 0.0193, 0.1447], ["S", "2i", 0.1844, 0.7326, 0.331]], "relaxed_in": "r²SCAN+rVV10", "starting_structure": "a measured one from the Crystallography Open Database"}, "values": {"sites": {"Ag1": {"Vzz_1e21_V_per_m2": -16.7, "asymmetry": 0.48}, "Ag2": {"Vzz_1e21_V_per_m2": 8.39, "asymmetry": 0.31}, "C1": {"Vzz_1e21_V_per_m2": 3.44, "asymmetry": 0.81}, "C2": {"Vzz_1e21_V_per_m2": 3.97, "asymmetry": 0.15}, "C3": {"Vzz_1e21_V_per_m2": 3.22, "asymmetry": 0.36}, "C4": {"Vzz_1e21_V_per_m2": 3.65, "asymmetry": 0.74}, "C5": {"Vzz_1e21_V_per_m2": 3.05, "asymmetry": 0.46}, "C6": {"Vzz_1e21_V_per_m2": 3.51, "asymmetry": 0.8}, "C7": {"Vzz_1e21_V_per_m2": 4.11, "asymmetry": 0.16}, "C8": {"Vzz_1e21_V_per_m2": 3.49, "asymmetry": 0.67}, "O1": {"Vzz_1e21_V_per_m2": 13.6, "asymmetry": 0.08, "isotope": "17O", "quadrupole_coupling_size_MHz": 8.43, "highest_NQR_line_MHz": 2.52}, "O2": {"Vzz_1e21_V_per_m2": 13.7, "asymmetry": 0.21, "isotope": "17O", "quadrupole_coupling_size_MHz": 8.46, "highest_NQR_line_MHz": 2.52}, "O3": {"Vzz_1e21_V_per_m2": 13.5, "asymmetry": 0.15, "isotope": "17O", "quadrupole_coupling_size_MHz": 8.38, "highest_NQR_line_MHz": 2.5}, "O4": {"Vzz_1e21_V_per_m2": -12.9, "asymmetry": 0.88, "isotope": "17O", "quadrupole_coupling_size_MHz": 7.97, "highest_NQR_line_MHz": 2.15}, "O5": {"Vzz_1e21_V_per_m2": 13.6, "asymmetry": 0.02, "isotope": "17O", "quadrupole_coupling_size_MHz": 8.44, "highest_NQR_line_MHz": 2.53}, "N1": {"Vzz_1e21_V_per_m2": -8.09, "asymmetry": 0.21, "Vzz_axis": "at 46° to its shortest bond (to C)", "isotope": "14N", "quadrupole_coupling_size_MHz": 4.0, "highest_NQR_line_MHz": 3.21}, "N2": {"Vzz_1e21_V_per_m2": -9.35, "asymmetry": 0.16, "Vzz_axis": "at 47° to its shortest bond (to C)", "isotope": "14N", "quadrupole_coupling_size_MHz": 4.62, "highest_NQR_line_MHz": 3.65}, "N3": {"Vzz_1e21_V_per_m2": -8.39, "asymmetry": 0.2, "Vzz_axis": "at 46° to its shortest bond (to C)", "isotope": "14N", "quadrupole_coupling_size_MHz": 4.14, "highest_NQR_line_MHz": 3.32}, "N4": {"Vzz_1e21_V_per_m2": -9.22, "asymmetry": 0.18, "Vzz_axis": "at 47° to its shortest bond (to C)", "isotope": "14N", "quadrupole_coupling_size_MHz": 4.56, "highest_NQR_line_MHz": 3.62}, "H1": {"Vzz_1e21_V_per_m2": 2.71, "asymmetry": 0.07, "isotope": "2H", "quadrupole_coupling_size_MHz": 0.187, "highest_NQR_line_MHz": 0.144}, "H2": {"Vzz_1e21_V_per_m2": 2.59, "asymmetry": 0.06, "isotope": "2H", "quadrupole_coupling_size_MHz": 0.179, "highest_NQR_line_MHz": 0.137}, "H3": {"Vzz_1e21_V_per_m2": 3.65, "asymmetry": 0.12, "isotope": "2H", "quadrupole_coupling_size_MHz": 0.252, "highest_NQR_line_MHz": 0.197}, "H4": {"Vzz_1e21_V_per_m2": 3.36, "asymmetry": 0.13, "isotope": "2H", "quadrupole_coupling_size_MHz": 0.232, "highest_NQR_line_MHz": 0.182}, "H5": {"Vzz_1e21_V_per_m2": 2.68, "asymmetry": 0.06, "isotope": "2H", "quadrupole_coupling_size_MHz": 0.185, "highest_NQR_line_MHz": 0.142}, "H6": {"Vzz_1e21_V_per_m2": 2.71, "asymmetry": 0.11, "isotope": "2H", "quadrupole_coupling_size_MHz": 0.187, "highest_NQR_line_MHz": 0.145}, "H7": {"Vzz_1e21_V_per_m2": 2.71, "asymmetry": 0.02, "isotope": "2H", "quadrupole_coupling_size_MHz": 0.188, "highest_NQR_line_MHz": 0.142}, "H8": {"Vzz_1e21_V_per_m2": 2.68, "asymmetry": 0.08, "isotope": "2H", "quadrupole_coupling_size_MHz": 0.185, "highest_NQR_line_MHz": 0.143}, "S": {"Vzz_1e21_V_per_m2": -1.27, "asymmetry": 0.29, "isotope": "33S", "quadrupole_coupling_size_MHz": 2.13, "highest_NQR_line_MHz": 1.08}}}, "ground_state": {"method": "r²SCAN+rVV10", "program": "dft", "energy_above_hull_meV_per_atom": 308, "magnetic_order": "none"}, "notes_on_the_results": {"notes": ["By Löwdin's projections, N2's p orbital along the axis of Vzz holds 1.56 electrons, and the two across it 1.10 each on average; N3's p orbital along the axis of Vzz holds 1.54 electrons, and the two across it 1.12 each on average; N4's p orbital along the axis of Vzz holds 1.56 electrons, and the two across it 1.10 each on average. These counts move charge from anions to cations, so they compare only between sites with like neighbours, and to about 0.03 electron. In our tests such counts followed large changes of a gradient, but not always those of about 10%.", "Where the asymmetry is near 1, Vzz's sign and axis say little."]}, "run_times": {"this_property": ["r²SCAN+rVV10 single point with electric field gradients (56 atoms, 80 k-points): 29 s on 16 vCPUs (AMD EPYC).", "r²SCAN+rVV10 single point (56 atoms, 80 k-points): 45 s on 16 vCPUs (AMD EPYC).", "Together these used 20 vCPU-minutes."]}}